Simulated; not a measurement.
{"material": "TaB₂ on β-Ga₂O₃(100)", "family": "contacts to zinc oxide and gallium oxide", "design": {"semiconductor": "beta-Ga2O3", "face": "(100)", "contact": "TaB2"}, "name": "TaB₂ on β-Ga₂O₃(100)", "semiconductor": "beta-Ga2O3", "semiconductor_face": "(100)", "contact": "TaB2", "contact_structure": "AlB₂ type", "contact_space_group": "P6/mmm", "spin": "none, so any magnetic order is left out", "terminating_element": null, "segregated_element": null, "method": "Periodic cells of alternating semiconductor and contact, each with two interfaces and its own orientation of the contact, which takes the strain. The learned potential PET-MAD chose each cell's endings and arrangement. The DFT code then relaxed all but the semiconductor's middle in r²SCAN (PAW, 480 eV). A barrier joins r²SCAN's Fermi level to the bulk's HSE06 band edges through the electrostatic potential in that middle. It and the interface energy are means of the cell's two interfaces. The interface energy is against the bulk semiconductor and the strained contact, whose strain energy is the learned potential's, at the chemical potentials given, which are in the middle of any range that is left free, and against the pure element for any added atoms. That with no reservoir has each cell at the potentials that favour it least, of those that the two crystals allow. A relaxation has settled once its forces are under 0.12 eV/Å and the next step promises under 0.03 eV, or once they are under 0.35 eV/Å and two steps have gained under 0.03 eV.", "check_against_measurements": {"summary": "This method failed its comparison with measurements on such contacts. Against published electron barriers of 28 contacts on ZnO and β-Ga₂O₃, it was 0.57 eV off (root mean square), and 0.28 eV too low on average. The difference between two contacts was 0.75 eV off, which is worse than the 0.25 eV of predicting none, as it makes barriers vary with the metal far more than measured ones do. Compounds and interface energies are unchecked. That comparison came before the search was made to favour stoichiometric faces, and a rerun of most of its cases was still worse than predicting none. The calculated gaps of ZnO and β-Ga₂O₃ are only 2.50 and 4.19 eV, against a measured 3.35 (as quoted in Allen's thesis, University of Canterbury, 2008) and 4.88 (as quoted by Mock et al., Physical Review B 96, 245205, 2017), so hole barriers are probably too low. So these values are this method's, and aren't known to be a real contact's.", "properties": {}}, "notes": ["every interface is clean and at 0 K; the search lets the outer 3 to 4 Å of each crystal mix, which for a reactive metal can take up most or all of the contact, as that may be only 11 Å thick", "the search is short and can miss the lowest arrangement, and the barriers have no image lowering or band bending", "the k-mesh is shifted to leave out the zone's centre, so states at a band's very edge aren't sampled; a negative barrier means that the Fermi level lies in the band, and its size is rough", "in choosing the cells, any more or less O than a stoichiometric face has was priced at whichever end of the semiconductor's range of chemical potentials favours it least"], "caution": "Some of these results are doubtful; see the notes after them.", "electron_barrier_eV": 0.33, "hole_barrier_eV": 3.86, "hse06_band_gap_eV": 4.19, "interface_energy_J_per_m2": 1.2, "interface_energy_with_no_reservoir_J_per_m2": 2.21, "values_are": "means over the cells", "cells_without_a_result": 0, "barrier_standard_error_eV": 0.14, "barrier_standard_error_is": "from the 0.27 eV by which such a contact's cells usually scatter", "chemical_potentials_against_the_elements_eV": {"Ga": -2.61, "O": -1.74, "Ta": -1.02, "B": -0.51}, "cells": [{"contact_face": "(10-11)", "contact_strains_percent": [5.3, 2.0], "area_angstrom2": 70.6, "formula": "B69Ga66O103Ta36", "electron_barrier_eV": 0.18, "hole_barrier_eV": 4.01, "interface_energy_J_per_m2": 1.21, "rough_electron_barriers_at_the_semiconductors_upper_and_lower_faces_from_the_field_in_its_middle_eV": [-0.12, 0.48], "k_mesh": [4, 4, 1], "largest_force_eV_per_angstrom": 0.081, "relaxation_settled": true, "thickest_mixed_layer_angstrom": 0.7, "contact_atoms": 105, "contact_atoms_over_3.6_angstrom_from_the_semiconductors": 71, "structure_from_the_learned_potential": {"lattice_angstrom": [[3.038, 5.808, 0.0], [-9.115, 5.808, 0.0], [-0.569, -1.658, 40.778]], "species": ["B", "B", "B", "B", "B", "Ta", "Ta", "Ta", "Ta", "Ta", "B", "B", "B", "B", "B", "B", "B", "B", "B", "B", "Ta", "Ta", "Ta", "Ta", "Ta", "B", "B", "B", "B", "O", "O", "O", "O", "O", "Ga", "Ga", "O", "Ga", "O", "Ga", "O", "O", "Ga", "Ga", "Ga", "Ga", "O", "O", "O", "O", "O", "O", "O", "O", "Ga", "Ga", "Ga", "Ga", "Ga", "Ga", "Ga", "Ga", "O", "O", "O", "O", "O", "O", "O", "O", "O", "O", "O", "O", "O", "O", "O", "O", "Ga", "Ga", "Ga", "Ga", "Ga", "Ga", "Ga", "Ga", "O", "O", "O", "O", "O", "O", "O", "O", "Ga", "Ga", "Ga", "Ga", "Ga", "Ga", "Ga", "Ga", "O", "O", "O", "O", "O", "O", "O", "O", "O", "O", "O", "O", "O", "O", "O", "O", "Ga", "Ga", "Ga", "Ga", "Ga", "Ga", "Ga", "Ga", "O", "O", "O", "O", "O", "O", "O", "O", "Ga", "Ga", "Ga", "Ga", "Ga", "Ga", "Ga", "Ga", "O", "O", "O", "O", "O", "O", "O", "O", "O", "O", "O", "O", "O", "O", "O", "Ga", "O", "Ga", "Ga", "Ga", "Ga", "Ga", "Ga", "Ga", "O", "O", "O", "O", "O", "O", "O", "O", "Ga", "Ga", "Ga", "Ga", "Ga", "Ga", "O", "Ga", "O", "O", "O", "O", "O", "Ga", "O", "O", "Ga", "O", "O", "Ga", "O", "O", "Ta", "O", "B", "O", "B", "B", "B", "B", "Ta", "Ta", "Ta", "Ta", "Ta", "B", "B", "B", "B", "B", "B", "B", "B", "B", "B", "Ta", "Ta", "Ta", "Ta", "Ta", "B", "B", "B", "B", "B", "B", "B", "B", "B", "B", "Ta", "Ta", "Ta", "Ta", "Ta", "B", "B", "B", "B", "B", "B", "B", "B", "B", "B", "Ta", "Ta", "Ta", "Ta", "Ta", "B", "B", "B", "B", "B", "B", "B", "B", "B", "B", "Ta", "Ta", "Ta", "Ta", "Ta", "B", "B", "B", "B", "B"], "cartesian_positions_angstrom": [[-1.683, 4.789, -15.809], [1.321, 5.945, -15.801], [-4.744, 8.242, -15.778], [-4.725, 3.639, -15.77], [-7.768, 7.106, -15.75], [-2.527, 7.12, -15.519], [-2.567, 2.466, -15.48], [-5.62, 10.543, -15.464], [0.462, 3.598, -15.467], [-5.593, 5.906, -15.279], [-0.412, 5.926, -15.134], [-0.388, 1.264, -15.1], [-3.425, 9.387, -15.091], [-3.38, 4.767, -15.085], [-6.434, 8.205, -15.042], [-6.938, 4.582, -13.721], [-3.66, 5.884, -13.726], [-0.834, 2.368, -13.681], [-6.869, 9.225, -13.617], [-0.75, 6.975, -13.617], [1.378, 5.831, -13.518], [-4.575, 8.107, -13.44], [-4.647, 3.507, -13.438], [-1.583, 4.678, -13.416], [-7.839, 7.024, -13.372], [-2.454, 7.008, -13.194], [-2.552, 2.354, -13.167], [0.492, 3.472, -13.15], [-5.563, 10.334, -13.085], [-6.007, 11.46, -12.27], [-4.682, 4.206, -11.262], [-4.633, 7.47, -11.224], [-7.459, 7.366, -11.17], [-1.564, 4.378, -11.168], [-3.008, 2.813, -10.924], [0.012, 3.004, -10.893], [-1.444, 1.665, -10.838], [-3.051, 8.704, -10.706], [-1.55, 7.497, -10.771], [-6.091, 8.781, -10.688], [-4.536, 9.925, -10.712], [1.546, 4.194, -10.72], [-4.588, 5.81, -10.237], [-7.578, 5.836, -10.044], [-1.545, 5.838, -9.987], [1.563, 5.863, -9.911], [-3.141, 5.834, -9.104], [-6.015, 5.855, -9.082], [-0.02, 5.867, -8.986], [-3.033, 3.003, -8.985], [0.072, 0.104, -8.96], [-0.003, 2.92, -8.948], [-3.04, 8.681, -8.826], [-6.083, 8.606, -8.818], [-1.527, 2.93, -7.902], [-4.514, 2.932, -7.86], [1.479, 2.933, -7.833], [-4.558, 8.739, -7.788], [-6.058, 5.755, -7.061], [-3.056, 5.751, -7.06], [-0.012, 5.753, -7.03], [-6.064, 11.571, -7.02], [-1.54, 4.551, -7.049], [1.52, 4.561, -7.019], [-4.552, 4.536, -6.99], [-4.541, 10.369, -6.991], [-1.515, 7.146, -6.918], [-1.528, 1.36, -6.916], [-7.596, 7.151, -6.883], [-4.551, 7.13, -6.879], [-3.024, 5.958, -5.072], [0.0, 5.959, -5.07], [-6.076, 5.96, -5.068], [-0.012, 0.156, -5.062], [-3.038, 8.578, -4.931], [-3.038, 2.77, -4.931], [-6.076, 8.578, -4.931], [0.0, 2.77, -4.931], [-1.519, 7.369, -4.864], [-1.519, 1.561, -4.864], [-4.557, 7.369, -4.864], [-7.596, 7.369, -4.864], [-3.038, 4.38, -4.054], [0.0, 4.38, -4.054], [-6.076, 4.38, -4.054], [-6.076, 10.188, -4.054], [-1.519, 4.423, -3.02], [1.519, 4.423, -3.02], [-4.557, 4.423, -3.02], [-4.557, 10.231, -3.02], [-1.519, 7.234, -2.931], [-1.519, 1.426, -2.931], [-4.557, 7.234, -2.931], [-7.596, 7.234, -2.931], [0.0, 7.276, -1.897], [0.0, 1.469, -1.897], [-3.038, 7.276, -1.897], [-6.076, 7.276, -1.897], [-1.519, 4.288, -1.087], [1.519, 4.288, -1.087], [-4.557, 4.288, -1.087], [-4.557, 10.096, -1.087], [0.0, 3.079, -1.02], [-6.076, 8.886, -1.02], [-3.038, 3.079, -1.02], [-3.038, 8.886, -1.02], [0.0, 5.69, -0.913], [-6.076, 11.498, -0.913], [-3.038, 5.69, -0.913], [-6.076, 5.69, -0.913], [-1.519, 4.504, 0.913], [1.519, 4.504, 0.913], [-4.557, 4.504, 0.913], [-4.557, 10.312, 0.913], [-1.519, 7.116, 1.02], [-1.519, 1.308, 1.02], [-4.557, 7.116, 1.02], [-7.596, 7.116, 1.02], [0.0, 5.907, 1.087], [0.0, 0.099, 1.087], [-3.038, 5.907, 1.087], [-6.076, 5.907, 1.087], [-1.519, 2.918, 1.897], [1.519, 2.918, 1.897], [-4.557, 2.918, 1.897], [-4.557, 8.726, 1.897], [0.0, 2.961, 2.931], [-6.076, 8.769, 2.931], [-3.038, 2.961, 2.931], [-3.038, 8.769, 2.931], [0.0, 5.772, 3.02], [-6.076, 11.58, 3.02], [-3.038, 5.772, 3.02], [-6.076, 5.772, 3.02], [1.519, 5.814, 4.054], [-7.596, 5.814, 4.054], [-1.519, 5.814, 4.054], [-4.557, 5.814, 4.054], [0.0, 2.826, 4.864], [-6.076, 8.634, 4.864], [-3.038, 2.826, 4.864], [-3.038, 8.634, 4.864], [-7.596, 7.424, 4.931], [-4.557, 7.424, 4.931], [-1.519, 1.616, 4.931], [-1.519, 7.424, 4.931], [1.513, 4.238, 5.08], [-4.568, 10.041, 5.071], [-1.5, 4.234, 5.071], [-4.56, 4.232, 5.066], [-3.034, 3.04, 6.894], [-3.041, 8.864, 6.905], [-6.086, 8.861, 6.915], [0.008, 3.041, 6.934], [-3.04, 5.657, 6.945], [-6.094, 5.655, 7.001], [-6.074, 11.463, 7.026], [-1.531, 4.45, 7.024], [0.014, 5.636, 7.105], [-4.557, 4.455, 7.028], [-4.559, 10.253, 7.035], [1.533, 4.443, 7.047], [-3.015, 7.252, 7.817], [-6.106, 7.267, 7.841], [-0.021, 1.454, 7.881], [-0.0, 7.295, 7.891], [-4.561, 7.263, 8.847], [-1.533, 7.301, 8.92], [-7.611, 7.276, 8.959], [-1.517, 1.442, 8.978], [-1.589, 4.329, 8.97], [-4.532, 4.37, 8.998], [-4.535, 10.186, 9.034], [1.582, 4.326, 9.072], [-0.039, 4.515, 9.868], [-6.035, 4.26, 9.986], [-3.049, 4.365, 10.093], [-6.01, 10.163, 10.1], [-4.479, 7.259, 10.717], [-7.624, 7.533, 10.827], [-6.0, 8.475, 10.921], [-1.698, 1.433, 10.892], [-0.132, 2.937, 10.95], [-3.084, 2.751, 10.999], [-3.043, 5.993, 10.991], [-0.072, 5.952, 11.0], [-3.052, 8.531, 11.018], [-1.544, 7.267, 10.89], [-9.007, 5.996, 11.106], [-5.941, 5.812, 11.168], [-0.401, 3.184, 12.811], [-7.899, 7.883, 12.903], [-1.319, 1.419, 12.915], [-6.142, 5.107, 12.887], [-4.772, 9.998, 12.941], [-4.693, 3.905, 13.148], [-8.728, 5.992, 13.226], [-1.27, 7.321, 13.344], [-1.724, 8.499, 13.808], [-3.536, 6.229, 13.898], [-0.799, 3.899, 14.653], [-6.794, 6.096, 14.707], [-3.931, 7.321, 14.752], [2.191, 4.896, 14.78], [-1.695, 6.08, 15.052], [-4.83, 9.588, 15.092], [-7.74, 8.322, 15.098], [-1.542, 1.369, 15.098], [-4.629, 4.921, 15.17], [0.5, 4.958, 15.306], [-2.633, 8.427, 15.348], [-5.592, 7.272, 15.336], [-2.412, 3.762, 15.394], [-8.575, 6.031, 15.481], [0.14, 6.001, 16.735], [-2.968, 9.443, 16.75], [-5.963, 8.283, 16.778], [-2.874, 4.81, 16.763], [0.135, 1.333, 16.796], [-3.741, 2.494, 17.02], [-0.686, 3.643, 17.089], [-6.794, 5.92, 17.109], [-3.772, 7.082, 17.138], [2.282, 4.792, 17.128], [-1.569, 5.954, 17.422], [-4.625, 4.753, 17.46], [-4.651, 9.401, 17.475], [-7.66, 8.261, 17.478], [-1.592, 1.292, 17.466], [-5.031, 5.834, 18.833], [1.054, 3.528, 18.834], [-1.977, 7.026, 18.798], [-5.036, 10.488, 18.833], [-1.996, 2.381, 18.798], [-2.851, 9.31, 19.164], [0.188, 1.184, 19.18], [-2.844, 4.682, 19.155], [-5.892, 8.136, 19.192], [0.193, 5.828, 19.16], [-3.703, 6.961, 19.518], [2.372, 4.638, 19.526], [-0.67, 8.144, 19.47], [-6.75, 5.795, 19.519], [-0.667, 3.489, 19.496], [-4.102, 8.038, 20.887], [1.969, 5.714, 20.88], [-4.11, 3.396, 20.866], [-7.147, 6.868, 20.889], [-1.07, 4.559, 20.86], [-4.976, 5.689, 21.228], [1.111, 3.362, 21.223], [-1.922, 6.858, 21.2], [-4.961, 10.336, 21.239], [-1.929, 2.213, 21.201], [-2.785, 9.153, 21.578], [0.252, 1.016, 21.57], [-2.789, 4.511, 21.552], [-5.819, 7.986, 21.582], [0.256, 5.671, 21.555], [-6.222, 4.398, 22.99], [-0.153, 2.092, 22.92], [-3.189, 5.591, 22.91], [-6.222, 9.063, 22.94], [-0.144, 6.749, 22.912], [-4.039, 7.866, 23.284], [2.039, 5.541, 23.271], [-4.04, 3.232, 23.276], [-7.096, 6.719, 23.284], [-1.009, 4.399, 23.247], [-4.916, 5.514, 23.644], [1.166, 3.204, 23.614], [-1.859, 6.719, 23.6], [-4.886, 10.172, 23.667], [-1.859, 2.048, 23.605]]}, "structure_relaxed_in_r2scan": {"lattice_angstrom": [[3.038, 5.808, 0.0], [-9.115, 5.808, 0.0], [-0.553, -1.624, 40.739]], "species": ["B", "B", "B", "B", "B", "Ta", "Ta", "Ta", "Ta", "Ta", "B", "B", "B", "B", "B", "B", "B", "B", "B", "B", "Ta", "Ta", "Ta", "Ta", "Ta", "B", "B", "B", "B", "O", "O", "O", "O", "O", "Ga", "Ga", "O", "Ga", "O", "Ga", "O", "O", "Ga", "Ga", "Ga", "Ga", "O", "O", "O", "O", "O", "O", "O", "O", "Ga", "Ga", "Ga", "Ga", "Ga", "Ga", "Ga", "Ga", "O", "O", "O", "O", "O", "O", "O", "O", "O", "O", "O", "O", "O", "O", "O", "O", "Ga", "Ga", "Ga", "Ga", "Ga", "Ga", "Ga", "Ga", "O", "O", "O", "O", "O", "O", "O", "O", "Ga", "Ga", "Ga", "Ga", "Ga", "Ga", "Ga", "Ga", "O", "O", "O", "O", "O", "O", "O", "O", "O", "O", "O", "O", "O", "O", "O", "O", "Ga", "Ga", "Ga", "Ga", "Ga", "Ga", "Ga", "Ga", "O", "O", "O", "O", "O", "O", "O", "O", "Ga", "Ga", "Ga", "Ga", "Ga", "Ga", "Ga", "Ga", "O", "O", "O", "O", "O", "O", "O", "O", "O", "O", "O", "O", "O", "O", "O", "Ga", "O", "Ga", "Ga", "Ga", "Ga", "Ga", "Ga", "Ga", "O", "O", "O", "O", "O", "O", "O", "O", "Ga", "Ga", "Ga", "Ga", "Ga", "Ga", "O", "Ga", "O", "O", "O", "O", "O", "Ga", "O", "O", "Ga", "O", "O", "Ga", "O", "O", "Ta", "O", "B", "O", "B", "B", "B", "B", "Ta", "Ta", "Ta", "Ta", "Ta", "B", "B", "B", "B", "B", "B", "B", "B", "B", "B", "Ta", "Ta", "Ta", "Ta", "Ta", "B", "B", "B", "B", "B", "B", "B", "B", "B", "B", "Ta", "Ta", "Ta", "Ta", "Ta", "B", "B", "B", "B", "B", "B", "B", "B", "B", "B", "Ta", "Ta", "Ta", "Ta", "Ta", "B", "B", "B", "B", "B", "B", "B", "B", "B", "B", "Ta", "Ta", "Ta", "Ta", "Ta", "B", "B", "B", "B", "B"], "cartesian_positions_angstrom": [[-1.717, 4.793, -15.807], [1.294, 5.938, -15.795], [-4.777, 8.237, -15.769], [-4.756, 3.638, -15.752], [-7.793, 7.099, -15.736], [-2.564, 7.114, -15.52], [-2.597, 2.477, -15.493], [-5.649, 10.556, -15.445], [0.441, 3.596, -15.458], [-5.624, 5.898, -15.266], [-0.444, 5.945, -15.147], [-0.43, 1.286, -15.098], [-3.451, 9.387, -15.081], [-3.424, 4.78, -15.092], [-6.45, 8.218, -15.03], [-6.961, 4.573, -13.724], [-3.694, 5.903, -13.729], [-0.855, 2.381, -13.678], [-6.888, 9.24, -13.61], [-0.769, 6.982, -13.596], [1.342, 5.854, -13.529], [-4.606, 8.146, -13.445], [-4.656, 3.488, -13.45], [-1.618, 4.72, -13.455], [-7.888, 7.054, -13.383], [-2.475, 7.01, -13.19], [-2.552, 2.352, -13.144], [0.483, 3.492, -13.12], [-5.58, 10.353, -13.052], [-6.03, 11.471, -12.257], [-4.666, 4.212, -11.21], [-4.623, 7.463, -11.178], [-7.421, 7.347, -11.151], [-1.569, 4.362, -11.123], [-3.004, 2.825, -10.92], [0.008, 3.028, -10.892], [-1.433, 1.692, -10.762], [-3.043, 8.703, -10.709], [-1.539, 7.504, -10.722], [-6.084, 8.766, -10.662], [-4.533, 9.915, -10.668], [1.557, 4.171, -10.65], [-4.581, 5.813, -10.206], [-7.572, 5.83, -10.04], [-1.539, 5.839, -9.977], [1.57, 5.864, -9.915], [-3.13, 5.837, -9.058], [-6.016, 5.851, -9.042], [-0.009, 5.86, -8.959], [-3.029, 3.006, -8.939], [0.078, 0.092, -8.935], [0.006, 2.924, -8.902], [-3.034, 8.686, -8.806], [-6.073, 8.601, -8.78], [-1.522, 2.932, -7.892], [-4.512, 2.934, -7.855], [1.488, 2.942, -7.823], [-4.546, 8.746, -7.781], [-6.054, 5.754, -7.067], [-3.052, 5.745, -7.066], [-0.007, 5.749, -7.031], [-6.058, 11.569, -7.019], [-1.533, 4.546, -6.998], [1.528, 4.558, -6.963], [-4.552, 4.533, -6.951], [-4.536, 10.364, -6.942], [-1.512, 7.148, -6.882], [-1.524, 1.357, -6.879], [-7.593, 7.152, -6.852], [-4.547, 7.134, -6.849], [-3.024, 5.967, -5.037], [0.002, 5.967, -5.036], [-6.074, 5.97, -5.033], [-0.008, 0.164, -5.028], [-3.038, 8.578, -4.931], [-3.038, 2.77, -4.931], [-6.076, 8.578, -4.931], [0.0, 2.77, -4.931], [-1.519, 7.369, -4.864], [-1.519, 1.561, -4.864], [-4.557, 7.369, -4.864], [-7.596, 7.369, -4.864], [-3.038, 4.38, -4.054], [0.0, 4.38, -4.054], [-6.076, 4.38, -4.054], [-6.076, 10.188, -4.054], [-1.519, 4.423, -3.02], [1.519, 4.423, -3.02], [-4.557, 4.423, -3.02], [-4.557, 10.231, -3.02], [-1.519, 7.234, -2.931], [-1.519, 1.426, -2.931], [-4.557, 7.234, -2.931], [-7.596, 7.234, -2.931], [0.0, 7.276, -1.897], [0.0, 1.469, -1.897], [-3.038, 7.276, -1.897], [-6.076, 7.276, -1.897], [-1.519, 4.288, -1.087], [1.519, 4.288, -1.087], [-4.557, 4.288, -1.087], [-4.557, 10.096, -1.087], [0.0, 3.079, -1.02], [-6.076, 8.886, -1.02], [-3.038, 3.079, -1.02], [-3.038, 8.886, -1.02], [0.0, 5.69, -0.913], [-6.076, 11.498, -0.913], [-3.038, 5.69, -0.913], [-6.076, 5.69, -0.913], [-1.519, 4.504, 0.913], [1.519, 4.504, 0.913], [-4.557, 4.504, 0.913], [-4.557, 10.312, 0.913], [-1.519, 7.116, 1.02], [-1.519, 1.308, 1.02], [-4.557, 7.116, 1.02], [-7.596, 7.116, 1.02], [0.0, 5.907, 1.087], [0.0, 0.099, 1.087], [-3.038, 5.907, 1.087], [-6.076, 5.907, 1.087], [-1.519, 2.918, 1.897], [1.519, 2.918, 1.897], [-4.557, 2.918, 1.897], [-4.557, 8.726, 1.897], [0.0, 2.961, 2.931], [-6.076, 8.769, 2.931], [-3.038, 2.961, 2.931], [-3.038, 8.769, 2.931], [0.0, 5.772, 3.02], [-6.076, 11.58, 3.02], [-3.038, 5.772, 3.02], [-6.076, 5.772, 3.02], [1.519, 5.814, 4.054], [-7.596, 5.814, 4.054], [-1.519, 5.814, 4.054], [-4.557, 5.814, 4.054], [0.0, 2.826, 4.864], [-6.076, 8.634, 4.864], [-3.038, 2.826, 4.864], [-3.038, 8.634, 4.864], [-7.596, 7.424, 4.931], [-4.557, 7.424, 4.931], [-1.519, 1.616, 4.931], [-1.519, 7.424, 4.931], [1.517, 4.233, 5.056], [-4.565, 10.035, 5.046], [-1.501, 4.226, 5.045], [-4.557, 4.226, 5.04], [-3.034, 3.034, 6.872], [-3.034, 8.857, 6.877], [-6.084, 8.857, 6.887], [0.009, 3.036, 6.904], [-3.034, 5.662, 6.912], [-6.086, 5.658, 6.962], [-6.065, 11.467, 6.995], [-1.528, 4.451, 7.026], [0.013, 5.649, 7.043], [-4.548, 4.455, 7.034], [-4.549, 10.253, 7.038], [1.533, 4.453, 7.052], [-2.992, 7.245, 7.835], [-6.104, 7.26, 7.844], [-0.018, 1.451, 7.892], [-0.015, 7.286, 7.914], [-4.552, 7.254, 8.817], [-1.531, 7.291, 8.932], [-7.605, 7.271, 8.943], [-1.519, 1.432, 8.954], [-1.577, 4.335, 8.946], [-4.522, 4.363, 8.973], [-4.512, 10.172, 8.998], [1.582, 4.347, 9.03], [-0.032, 4.492, 9.882], [-6.019, 4.258, 9.988], [-3.038, 4.356, 10.086], [-6.0, 10.151, 10.062], [-4.47, 7.246, 10.697], [-7.607, 7.515, 10.854], [-5.987, 8.468, 10.852], [-1.687, 1.423, 10.897], [-0.116, 2.898, 10.887], [-3.071, 2.746, 10.973], [-3.036, 5.983, 10.965], [-0.058, 5.942, 10.98], [-3.052, 8.518, 10.978], [-1.533, 7.258, 11.065], [-9.001, 5.956, 11.062], [-5.916, 5.822, 11.118], [-0.409, 3.123, 12.807], [-7.891, 7.842, 12.841], [-1.319, 1.377, 12.862], [-6.15, 5.131, 12.879], [-4.754, 9.953, 12.897], [-4.729, 3.906, 13.151], [-8.719, 5.925, 13.201], [-1.391, 7.324, 13.196], [-1.808, 8.478, 13.758], [-3.556, 6.226, 13.908], [-0.803, 3.876, 14.648], [-6.816, 6.089, 14.699], [-3.949, 7.304, 14.744], [2.198, 4.879, 14.79], [-1.708, 6.029, 15.049], [-4.825, 9.575, 15.055], [-7.71, 8.334, 15.099], [-1.519, 1.341, 15.12], [-4.68, 4.925, 15.164], [0.499, 4.947, 15.267], [-2.652, 8.413, 15.326], [-5.608, 7.251, 15.328], [-2.403, 3.753, 15.403], [-8.572, 6.042, 15.464], [0.146, 6.003, 16.714], [-2.986, 9.409, 16.743], [-5.98, 8.274, 16.76], [-2.898, 4.807, 16.74], [0.136, 1.346, 16.773], [-3.762, 2.496, 17.01], [-0.686, 3.658, 17.076], [-6.792, 5.892, 17.129], [-3.742, 7.092, 17.141], [2.308, 4.794, 17.142], [-1.564, 5.976, 17.399], [-4.631, 4.746, 17.439], [-4.657, 9.39, 17.454], [-7.662, 8.268, 17.465], [-1.589, 1.294, 17.453], [-5.039, 5.831, 18.823], [1.042, 3.526, 18.816], [-1.987, 7.027, 18.785], [-5.04, 10.491, 18.815], [-2.007, 2.368, 18.789], [-2.846, 9.32, 19.151], [0.186, 1.179, 19.174], [-2.847, 4.684, 19.131], [-5.885, 8.112, 19.176], [0.189, 5.8, 19.156], [-3.695, 6.976, 19.503], [2.374, 4.642, 19.514], [-0.671, 8.155, 19.437], [-6.754, 5.82, 19.499], [-0.675, 3.49, 19.478], [-4.109, 8.054, 20.863], [1.962, 5.73, 20.855], [-4.121, 3.403, 20.84], [-7.156, 6.892, 20.868], [-1.089, 4.56, 20.827], [-4.98, 5.718, 21.206], [1.096, 3.386, 21.195], [-1.918, 6.854, 21.188], [-4.962, 10.362, 21.215], [-1.931, 2.201, 21.19], [-2.795, 9.182, 21.555], [0.238, 1.042, 21.544], [-2.8, 4.526, 21.524], [-5.822, 8.016, 21.565], [0.236, 5.691, 21.53], [-6.234, 4.424, 22.975], [-0.168, 2.12, 22.893], [-3.206, 5.6, 22.885], [-6.233, 9.096, 22.914], [-0.156, 6.76, 22.894], [-4.049, 7.921, 23.241], [1.995, 5.578, 23.217], [-4.058, 3.258, 23.236], [-7.132, 6.768, 23.258], [-1.032, 4.443, 23.202], [-4.92, 5.555, 23.606], [1.162, 3.253, 23.581], [-1.863, 6.759, 23.565], [-4.893, 10.22, 23.629], [-1.874, 2.092, 23.58]]}}, {"contact_face": "(11-20)", "contact_strains_percent": [4.3, -4.4], "area_angstrom2": 35.3, "formula": "B30Ga33O51Ta18", "electron_barrier_eV": 0.37, "hole_barrier_eV": 3.82, "interface_energy_J_per_m2": 1.4, "rough_electron_barriers_at_the_semiconductors_upper_and_lower_faces_from_the_field_in_its_middle_eV": [-0.03, 0.77], "k_mesh": [6, 6, 1], "largest_force_eV_per_angstrom": 0.08, "relaxation_settled": true, "thickest_mixed_layer_angstrom": 0.0, "contact_atoms": 48, "contact_atoms_over_3.6_angstrom_from_the_semiconductors": 32, "structure_from_the_learned_potential": {"lattice_angstrom": [[-6.077, 0.0, 0.0], [-3.038, -5.808, 0.0], [-0.562, 1.341, 39.603]], "species": ["Ta", "Ta", "B", "B", "B", "B", "B", "B", "B", "Ta", "B", "Ta", "Ta", "Ta", "O", "O", "O", "O", "Ga", "Ga", "Ga", "O", "O", "O", "O", "Ga", "Ga", "O", "Ga", "Ga", "O", "O", "O", "O", "O", "O", "O", "Ga", "Ga", "Ga", "Ga", "O", "O", "O", "O", "Ga", "Ga", "Ga", "Ga", "O", "O", "O", "O", "O", "O", "O", "O", "Ga", "Ga", "Ga", "Ga", "O", "O", "O", "O", "Ga", "Ga", "Ga", "Ga", "O", "O", "O", "O", "O", "O", "O", "O", "Ga", "Ga", "Ga", "Ga", "O", "O", "O", "O", "Ga", "Ga", "Ga", "O", "Ga", "O", "O", "O", "O", "O", "Ga", "Ga", "O", "B", "Ta", "B", "Ta", "B", "B", "B", "Ta", "Ta", "B", "B", "B", "B", "B", "Ta", "Ta", "Ta", "Ta", "B", "B", "B", "B", "Ta", "Ta", "B", "B", "B", "B", "Ta", "Ta", "B", "B", "B", "B"], "cartesian_positions_angstrom": [[-0.431, -0.17, -15.413], [-4.991, -3.065, -15.398], [-4.212, -0.638, -15.381], [-5.752, -5.481, -15.37], [-2.704, -3.557, -15.364], [-7.266, -2.587, -15.356], [-4.962, -1.096, -13.889], [-3.493, -4.076, -13.88], [-5.002, -5.024, -13.849], [-2.716, -1.664, -13.828], [-6.494, -2.075, -13.827], [-7.274, -4.508, -13.819], [-0.369, -0.151, -12.426], [-4.924, -2.96, -12.382], [-7.806, -4.62, -11.521], [-5.219, -1.433, -11.139], [-1.763, -1.153, -11.196], [-4.373, -4.406, -11.104], [-2.586, -2.89, -11.005], [-4.658, -0.048, -10.043], [-4.671, -5.706, -9.797], [-2.902, -2.894, -9.114], [-6.25, -5.778, -8.984], [-3.073, -5.679, -8.953], [-6.02, -2.988, -8.963], [-4.5, -2.903, -7.99], [-7.487, -2.916, -7.916], [-1.544, -1.271, -7.081], [-6.075, -0.089, -7.013], [-3.068, -0.072, -7.002], [-4.541, -1.315, -7.035], [-4.53, -4.471, -6.931], [-7.607, -4.474, -6.878], [-3.042, -5.668, -5.064], [-6.066, -5.657, -5.059], [-3.038, -3.038, -4.931], [-6.076, -3.038, -4.931], [-7.596, -4.247, -4.864], [-4.557, -4.247, -4.864], [-6.076, -1.428, -4.054], [-3.038, -1.428, -4.054], [-4.557, -1.385, -3.02], [-1.519, -1.385, -3.02], [-7.596, -4.382, -2.931], [-4.557, -4.382, -2.931], [-6.076, -4.339, -1.897], [-3.038, -4.339, -1.897], [-4.557, -1.52, -1.087], [-1.519, -1.52, -1.087], [-3.038, -2.729, -1.02], [-6.076, -2.729, -1.02], [-3.038, -0.118, -0.913], [-6.076, -0.118, -0.913], [-4.557, -1.303, 0.913], [-1.519, -1.303, 0.913], [-7.596, -4.5, 1.02], [-4.557, -4.5, 1.02], [-6.076, -5.709, 1.087], [-3.038, -5.709, 1.087], [-4.557, -2.89, 1.897], [-1.519, -2.89, 1.897], [-3.038, -2.847, 2.931], [-6.076, -2.847, 2.931], [-3.038, -0.036, 3.02], [-6.076, -0.036, 3.02], [-4.557, -5.802, 4.054], [-7.596, -5.802, 4.054], [-3.038, -2.982, 4.864], [-6.076, -2.982, 4.864], [-7.596, -4.192, 4.931], [-4.557, -4.192, 4.931], [-1.52, -1.569, 5.069], [-4.556, -1.57, 5.068], [-6.08, -2.764, 6.892], [-3.033, -2.764, 6.896], [-6.077, -0.143, 7.018], [-3.039, -0.146, 7.042], [-4.561, -1.354, 7.028], [-1.518, -1.355, 7.036], [-3.03, -4.339, 7.877], [-6.078, -4.331, 7.881], [-4.552, -4.298, 8.932], [-7.594, -4.287, 8.963], [-4.57, -1.495, 8.972], [-1.513, -1.522, 8.997], [-3.05, -1.432, 9.963], [-6.07, -1.489, 10.011], [-4.546, -4.505, 10.841], [-3.036, -5.684, 10.904], [-7.587, -4.527, 10.872], [-6.062, -5.689, 10.948], [-6.014, -3.041, 11.058], [-3.148, -2.919, 11.083], [-7.667, -4.105, 12.762], [-4.473, -4.295, 12.91], [-3.071, -2.951, 12.967], [-6.081, -3.157, 13.02], [-1.02, -0.752, 13.913], [-3.27, -2.196, 14.908], [-4.111, -4.767, 14.978], [-1.808, -1.272, 14.997], [-5.576, -1.689, 15.076], [-5.573, -3.692, 16.382], [-8.575, -5.54, 16.404], [-4.025, -2.736, 16.444], [-3.28, -0.301, 16.514], [-1.756, -3.164, 16.519], [-0.989, -0.755, 16.548], [-6.303, -4.147, 17.999], [-3.27, -2.223, 18.014], [-7.836, -5.104, 18.005], [-1.758, -1.251, 18.034], [-4.036, -4.623, 18.011], [-5.538, -1.737, 18.032], [-1.747, -3.192, 19.553], [-3.274, -0.262, 19.555], [-5.547, -3.662, 19.566], [-0.991, -0.756, 19.574], [-4.027, -2.702, 19.573], [-8.591, -5.597, 19.562], [-5.548, -1.727, 21.112], [-4.03, -4.63, 21.112], [-3.263, -2.209, 21.117], [-7.823, -5.114, 21.119], [-1.755, -1.244, 21.119], [-6.313, -4.149, 21.123], [-3.268, -0.28, 22.688], [-1.751, -3.172, 22.686], [-0.99, -0.759, 22.666], [-5.549, -3.658, 22.666], [-8.584, -5.602, 22.661], [-4.031, -2.696, 22.665]]}, "structure_relaxed_in_r2scan": {"lattice_angstrom": [[-6.077, 0.0, 0.0], [-3.038, -5.808, 0.0], [-0.521, 1.426, 39.641]], "species": ["Ta", "Ta", "B", "B", "B", "B", "B", "B", "B", "Ta", "B", "Ta", "Ta", "Ta", "O", "O", "O", "O", "Ga", "Ga", "Ga", "O", "O", "O", "O", "Ga", "Ga", "O", "Ga", "Ga", "O", "O", "O", "O", "O", "O", "O", "Ga", "Ga", "Ga", "Ga", "O", "O", "O", "O", "Ga", "Ga", "Ga", "Ga", "O", "O", "O", "O", "O", "O", "O", "O", "Ga", "Ga", "Ga", "Ga", "O", "O", "O", "O", "Ga", "Ga", "Ga", "Ga", "O", "O", "O", "O", "O", "O", "O", "O", "Ga", "Ga", "Ga", "Ga", "O", "O", "O", "O", "Ga", "Ga", "Ga", "O", "Ga", "O", "O", "O", "O", "O", "Ga", "Ga", "O", "B", "Ta", "B", "Ta", "B", "B", "B", "Ta", "Ta", "B", "B", "B", "B", "B", "Ta", "Ta", "Ta", "Ta", "B", "B", "B", "B", "Ta", "Ta", "B", "B", "B", "B", "Ta", "Ta", "B", "B", "B", "B"], "cartesian_positions_angstrom": [[-0.471, -0.214, -15.424], [-5.039, -3.135, -15.428], [-4.244, -0.688, -15.396], [-5.805, -5.531, -15.385], [-2.734, -3.605, -15.402], [-7.308, -2.638, -15.394], [-5.013, -1.143, -13.92], [-3.53, -4.114, -13.876], [-5.037, -5.057, -13.87], [-2.782, -1.744, -13.909], [-6.532, -2.11, -13.784], [-7.297, -4.509, -13.856], [-0.409, -0.171, -12.446], [-4.929, -2.96, -12.358], [-7.815, -4.598, -11.502], [-5.133, -1.414, -11.132], [-1.673, -1.191, -11.078], [-4.425, -4.443, -11.1], [-2.575, -2.852, -11.012], [-4.629, -0.01, -10.052], [-4.65, -5.701, -9.76], [-2.922, -2.889, -9.062], [-6.239, -5.76, -8.943], [-3.041, -5.68, -8.926], [-6.022, -2.973, -8.916], [-4.497, -2.884, -7.971], [-7.504, -2.904, -7.908], [-1.536, -1.265, -7.034], [-6.064, -0.083, -7.011], [-3.064, -0.066, -6.998], [-4.538, -1.31, -6.973], [-4.529, -4.466, -6.891], [-7.603, -4.467, -6.842], [-3.039, -5.657, -5.028], [-6.065, -5.648, -5.025], [-3.038, -3.038, -4.931], [-6.076, -3.038, -4.931], [-7.596, -4.247, -4.864], [-4.557, -4.247, -4.864], [-6.076, -1.428, -4.054], [-3.038, -1.428, -4.054], [-4.557, -1.385, -3.02], [-1.519, -1.385, -3.02], [-7.596, -4.382, -2.931], [-4.557, -4.382, -2.931], [-6.076, -4.339, -1.897], [-3.038, -4.339, -1.897], [-4.557, -1.52, -1.087], [-1.519, -1.52, -1.087], [-3.038, -2.729, -1.02], [-6.076, -2.729, -1.02], [-3.038, -0.118, -0.913], [-6.076, -0.118, -0.913], [-4.557, -1.303, 0.913], [-1.519, -1.303, 0.913], [-7.596, -4.5, 1.02], [-4.557, -4.5, 1.02], [-6.076, -5.709, 1.087], [-3.038, -5.709, 1.087], [-4.557, -2.89, 1.897], [-1.519, -2.89, 1.897], [-3.038, -2.847, 2.931], [-6.076, -2.847, 2.931], [-3.038, -0.036, 3.02], [-6.076, -0.036, 3.02], [-4.557, -5.802, 4.054], [-7.596, -5.802, 4.054], [-3.038, -2.982, 4.864], [-6.076, -2.982, 4.864], [-7.596, -4.192, 4.931], [-4.557, -4.192, 4.931], [-1.517, -1.577, 5.044], [-4.553, -1.578, 5.043], [-6.073, -2.773, 6.868], [-3.031, -2.774, 6.871], [-6.07, -0.147, 6.977], [-3.03, -0.15, 6.996], [-4.553, -1.359, 7.026], [-1.51, -1.362, 7.034], [-3.026, -4.354, 7.878], [-6.069, -4.346, 7.881], [-4.545, -4.319, 8.915], [-7.587, -4.309, 8.932], [-4.557, -1.508, 8.944], [-1.502, -1.527, 8.964], [-3.036, -1.458, 9.954], [-6.06, -1.512, 9.997], [-4.534, -4.518, 10.86], [-3.024, -5.697, 10.852], [-7.578, -4.528, 10.874], [-6.053, -5.702, 10.903], [-6.021, -3.063, 11.023], [-3.102, -2.957, 11.037], [-7.652, -4.156, 12.759], [-4.462, -4.283, 12.869], [-3.034, -2.951, 12.97], [-6.078, -3.176, 13.039], [-1.068, -0.722, 13.917], [-3.3, -2.168, 14.92], [-4.125, -4.727, 14.971], [-1.84, -1.238, 15.0], [-5.593, -1.651, 15.065], [-5.598, -3.658, 16.37], [-8.586, -5.518, 16.396], [-4.065, -2.705, 16.445], [-3.296, -0.26, 16.513], [-1.787, -3.144, 16.5], [-0.99, -0.715, 16.539], [-6.329, -4.122, 18.004], [-3.286, -2.211, 18.002], [-7.847, -5.074, 18.003], [-1.788, -1.23, 18.014], [-4.049, -4.576, 18.032], [-5.569, -1.736, 18.038], [-1.768, -3.13, 19.559], [-3.29, -0.29, 19.549], [-5.57, -3.644, 19.572], [-1.009, -0.738, 19.572], [-4.043, -2.682, 19.576], [-8.609, -5.569, 19.56], [-5.559, -1.698, 21.124], [-4.052, -4.614, 21.119], [-3.282, -2.19, 21.124], [-7.839, -5.088, 21.111], [-1.773, -1.22, 21.125], [-6.33, -4.124, 21.117], [-3.276, -0.248, 22.667], [-1.776, -3.164, 22.668], [-0.997, -0.737, 22.681], [-5.563, -3.627, 22.67], [-8.588, -5.567, 22.671], [-4.041, -2.66, 22.672]]}}, {"contact_face": "(10-11)", "contact_strains_percent": [5.7, -4.8], "area_angstrom2": 52.9, "formula": "B48Ga46O73Ta25", "electron_barrier_eV": 0.42, "hole_barrier_eV": 3.77, "interface_energy_J_per_m2": 0.77, "rough_electron_barriers_at_the_semiconductors_upper_and_lower_faces_from_the_field_in_its_middle_eV": [0.31, 0.52], "k_mesh": [4, 4, 1], "largest_force_eV_per_angstrom": 0.041, "relaxation_settled": true, "thickest_mixed_layer_angstrom": 0.0, "contact_atoms": 73, "contact_atoms_over_3.6_angstrom_from_the_semiconductors": 46, "structure_from_the_learned_potential": {"lattice_angstrom": [[3.038, 5.808, 0.0], [-6.077, 5.808, 0.0], [0.276, -0.168, 37.086]], "species": ["B", "B", "B", "B", "Ta", "Ta", "Ta", "Ta", "B", "B", "B", "B", "B", "B", "B", "B", "Ta", "Ta", "Ta", "Ta", "B", "B", "B", "B", "O", "O", "O", "O", "Ga", "Ga", "O", "O", "O", "Ga", "Ga", "Ga", "Ga", "O", "O", "O", "O", "O", "O", "Ga", "Ga", "Ga", "Ga", "Ga", "Ga", "O", "O", "O", "O", "O", "O", "O", "O", "O", "O", "O", "O", "Ga", "Ga", "Ga", "Ga", "Ga", "Ga", "O", "O", "O", "O", "O", "O", "Ga", "Ga", "Ga", "Ga", "Ga", "Ga", "O", "O", "O", "O", "O", "O", "O", "O", "O", "O", "O", "O", "Ga", "Ga", "Ga", "Ga", "Ga", "Ga", "O", "O", "O", "O", "O", "O", "Ga", "Ga", "Ga", "Ga", "Ga", "Ga", "O", "O", "O", "O", "O", "O", "O", "O", "O", "O", "O", "Ga", "O", "Ga", "Ga", "Ga", "Ga", "Ga", "O", "O", "O", "O", "O", "O", "Ga", "Ga", "Ga", "Ga", "O", "O", "O", "O", "O", "O", "Ta", "B", "B", "B", "B", "Ta", "Ta", "Ta", "Ta", "B", "B", "B", "B", "B", "B", "B", "B", "Ta", "Ta", "Ta", "Ta", "B", "B", "B", "B", "B", "B", "B", "B", "Ta", "Ta", "Ta", "Ta", "B", "B", "B", "B", "B", "B", "B", "B", "Ta", "Ta", "Ta", "Ta", "B", "B", "B", "B"], "cartesian_positions_angstrom": [[0.543, 1.255, -15.898], [-1.745, 9.979, -15.892], [-0.235, 4.157, -15.894], [-0.991, 7.082, -15.881], [-3.34, 6.246, -15.596], [-4.132, 9.129, -15.602], [1.194, 6.235, -15.575], [-2.587, 3.339, -15.551], [-1.925, 8.364, -15.201], [-1.158, 5.438, -15.198], [-0.398, 2.495, -15.202], [-5.695, 5.448, -15.176], [2.373, 5.066, -13.762], [-2.992, 7.962, -13.71], [-1.425, 2.16, -13.733], [-2.263, 5.023, -13.709], [-0.062, 4.21, -13.563], [-0.879, 7.1, -13.468], [-1.525, 10.048, -13.455], [-5.258, 7.19, -13.457], [-3.2, 6.308, -13.277], [-3.942, 9.256, -13.252], [-2.457, 3.365, -13.208], [1.454, 6.335, -13.164], [0.37, 5.896, -12.293], [-4.734, 7.377, -11.172], [-1.574, 10.072, -11.191], [-1.509, 7.462, -11.158], [-3.076, 8.742, -10.878], [-2.931, 2.976, -10.897], [-1.407, 4.257, -10.901], [-1.457, 1.711, -10.757], [1.517, 4.134, -10.702], [-0.002, 2.935, -10.599], [-4.585, 5.824, -10.111], [-1.503, 5.902, -10.062], [1.504, 5.847, -9.973], [-3.066, 5.881, -9.1], [-6.036, 5.824, -9.01], [-3.008, 8.634, -8.954], [-0.032, 5.93, -8.979], [-3.066, 2.975, -8.962], [0.02, 2.873, -8.743], [-1.51, 8.739, -7.868], [-4.488, 8.744, -7.813], [-1.572, 2.932, -7.834], [-3.046, 5.761, -7.057], [-6.06, 5.767, -7.044], [-0.009, 5.746, -7.035], [-4.553, 4.541, -7.009], [1.546, 4.563, -7.009], [-1.547, 4.56, -7.012], [-1.528, 7.159, -6.903], [-4.525, 7.142, -6.888], [1.498, 7.149, -6.894], [-3.034, 5.96, -5.063], [0.004, 0.157, -5.068], [-0.003, 5.956, -5.067], [-3.038, 8.578, -4.931], [0.0, 2.77, -4.931], [0.0, 8.578, -4.931], [-1.519, 7.369, -4.864], [-4.557, 7.369, -4.864], [-1.519, 1.561, -4.864], [-3.038, 4.38, -4.054], [-3.038, 10.188, -4.054], [0.0, 4.38, -4.054], [-1.519, 4.423, -3.02], [-4.557, 4.423, -3.02], [1.519, 4.423, -3.02], [-1.519, 7.234, -2.931], [-4.557, 7.234, -2.931], [1.519, 7.234, -2.931], [0.0, 7.276, -1.897], [-3.038, 7.276, -1.897], [0.0, 1.469, -1.897], [-1.519, 4.288, -1.087], [-1.519, 10.096, -1.087], [1.519, 4.288, -1.087], [0.0, 3.079, -1.02], [-3.038, 3.079, -1.02], [-3.038, 8.886, -1.02], [0.0, 5.69, -0.913], [-3.038, 5.69, -0.913], [-3.038, 11.498, -0.913], [-1.519, 4.504, 0.913], [-4.557, 4.504, 0.913], [1.519, 4.504, 0.913], [-1.519, 7.116, 1.02], [-4.557, 7.116, 1.02], [1.519, 7.116, 1.02], [0.0, 5.907, 1.087], [-3.038, 5.907, 1.087], [0.0, 0.099, 1.087], [-1.519, 2.918, 1.897], [-1.519, 8.726, 1.897], [1.519, 2.918, 1.897], [0.0, 2.961, 2.931], [-3.038, 2.961, 2.931], [-3.038, 8.769, 2.931], [0.0, 5.772, 3.02], [-3.038, 5.772, 3.02], [-3.038, 11.58, 3.02], [1.519, 5.814, 4.054], [-1.519, 5.814, 4.054], [-4.557, 5.814, 4.054], [0.0, 2.826, 4.864], [0.0, 8.634, 4.864], [-3.038, 8.634, 4.864], [-4.557, 7.424, 4.931], [-1.519, 1.616, 4.931], [-1.519, 7.424, 4.931], [1.492, 4.239, 5.074], [-1.498, 4.232, 5.068], [-1.522, 10.041, 5.058], [-3.058, 8.896, 6.862], [-2.994, 3.024, 6.908], [-3.029, 5.63, 6.932], [-0.035, 3.036, 6.961], [-3.062, 11.481, 7.063], [-4.544, 4.448, 7.007], [0.004, 5.638, 7.097], [1.512, 4.455, 7.036], [-1.52, 4.431, 7.059], [-3.002, 7.265, 7.748], [-0.099, 1.465, 7.927], [-0.084, 7.277, 7.951], [-4.545, 7.302, 8.829], [-1.615, 7.317, 8.867], [-4.448, 4.38, 8.941], [1.583, 4.342, 9.024], [1.45, 7.258, 9.144], [-1.509, 4.232, 9.127], [-2.916, 10.163, 9.946], [0.071, 4.263, 10.041], [-3.033, 4.502, 10.108], [-4.35, 7.241, 10.654], [0.071, 2.545, 11.001], [-0.417, 8.691, 11.066], [-2.804, 6.111, 11.079], [0.087, 5.757, 11.121], [-5.313, 5.634, 11.137], [-3.395, 8.859, 11.168], [1.148, 7.494, 11.204], [-2.692, 6.215, 12.56], [-3.418, 9.107, 12.634], [-1.776, 3.42, 12.963], [1.981, 6.33, 13.0], [-0.351, 5.564, 13.203], [-1.058, 8.454, 13.215], [0.308, 2.602, 13.24], [-5.009, 5.483, 13.238], [1.799, 4.64, 13.385], [-3.518, 7.53, 13.407], [-2.755, 4.689, 13.431], [1.038, 7.594, 13.588], [-4.597, 7.187, 14.883], [0.726, 4.281, 14.892], [-3.849, 4.297, 14.908], [-0.085, 7.182, 14.938], [-2.41, 6.367, 15.258], [-3.16, 9.268, 15.263], [-1.654, 3.477, 15.289], [2.132, 6.366, 15.304], [-0.215, 5.544, 15.62], [0.557, 2.652, 15.618], [-4.776, 5.554, 15.622], [-0.982, 8.464, 15.622], [-2.058, 8.058, 16.995], [-2.815, 10.961, 17.008], [-0.534, 2.248, 17.01], [-1.292, 5.151, 17.006], [0.9, 4.327, 17.349], [0.139, 7.236, 17.36], [-3.656, 4.33, 17.352], [-4.418, 7.228, 17.338], [-2.968, 9.327, 17.691], [2.354, 6.426, 17.725], [-1.442, 3.523, 17.721], [-2.206, 6.426, 17.688], [-4.029, 8.934, 19.072], [1.289, 6.033, 19.093], [-2.507, 3.125, 19.094], [-3.266, 6.026, 19.073], [-1.048, 5.229, 19.448], [-1.82, 8.124, 19.438], [-2.569, 11.03, 19.447], [-0.286, 2.321, 19.453], [1.138, 4.396, 19.788], [0.375, 7.306, 19.799], [-3.42, 4.395, 19.794], [-4.18, 7.295, 19.776]]}, "structure_relaxed_in_r2scan": {"lattice_angstrom": [[3.038, 5.808, 0.0], [-6.077, 5.808, 0.0], [0.282, -0.072, 37.112]], "species": ["B", "B", "B", "B", "Ta", "Ta", "Ta", "Ta", "B", "B", "B", "B", "B", "B", "B", "B", "Ta", "Ta", "Ta", "Ta", "B", "B", "B", "B", "O", "O", "O", "O", "Ga", "Ga", "O", "O", "O", "Ga", "Ga", "Ga", "Ga", "O", "O", "O", "O", "O", "O", "Ga", "Ga", "Ga", "Ga", "Ga", "Ga", "O", "O", "O", "O", "O", "O", "O", "O", "O", "O", "O", "O", "Ga", "Ga", "Ga", "Ga", "Ga", "Ga", "O", "O", "O", "O", "O", "O", "Ga", "Ga", "Ga", "Ga", "Ga", "Ga", "O", "O", "O", "O", "O", "O", "O", "O", "O", "O", "O", "O", "Ga", "Ga", "Ga", "Ga", "Ga", "Ga", "O", "O", "O", "O", "O", "O", "Ga", "Ga", "Ga", "Ga", "Ga", "Ga", "O", "O", "O", "O", "O", "O", "O", "O", "O", "O", "O", "Ga", "O", "Ga", "Ga", "Ga", "Ga", "Ga", "O", "O", "O", "O", "O", "O", "Ga", "Ga", "Ga", "Ga", "O", "O", "O", "O", "O", "O", "Ta", "B", "B", "B", "B", "Ta", "Ta", "Ta", "Ta", "B", "B", "B", "B", "B", "B", "B", "B", "Ta", "Ta", "Ta", "Ta", "B", "B", "B", "B", "B", "B", "B", "B", "Ta", "Ta", "Ta", "Ta", "B", "B", "B", "B", "B", "B", "B", "B", "Ta", "Ta", "Ta", "Ta", "B", "B", "B", "B"], "cartesian_positions_angstrom": [[0.522, 1.236, -15.901], [-1.762, 9.952, -15.894], [-0.256, 4.132, -15.892], [-1.009, 7.044, -15.878], [-3.372, 6.238, -15.595], [-4.129, 9.158, -15.564], [1.19, 6.24, -15.574], [-2.617, 3.318, -15.567], [-1.954, 8.324, -15.221], [-1.215, 5.39, -15.213], [-0.432, 2.471, -15.215], [-5.721, 5.42, -15.187], [2.364, 5.057, -13.748], [-3.008, 7.946, -13.674], [-1.433, 2.161, -13.728], [-2.275, 5.01, -13.655], [-0.084, 4.225, -13.577], [-0.933, 7.048, -13.472], [-1.566, 10.005, -13.518], [-5.305, 7.175, -13.477], [-3.227, 6.288, -13.269], [-3.953, 9.247, -13.206], [-2.477, 3.353, -13.193], [1.457, 6.333, -13.139], [0.365, 5.91, -12.29], [-4.74, 7.388, -11.118], [-1.571, 10.055, -11.142], [-1.516, 7.465, -11.121], [-3.078, 8.747, -10.861], [-2.93, 2.982, -10.912], [-1.4, 4.252, -10.839], [-1.453, 1.718, -10.716], [1.513, 4.137, -10.645], [0.002, 2.942, -10.56], [-4.59, 5.817, -10.102], [-1.506, 5.909, -10.05], [1.499, 5.854, -9.965], [-3.07, 5.881, -9.066], [-6.041, 5.825, -8.978], [-3.01, 8.636, -8.912], [-0.034, 5.931, -8.947], [-3.064, 2.978, -8.932], [0.021, 2.875, -8.7], [-1.507, 8.743, -7.861], [-4.486, 8.751, -7.797], [-1.576, 2.937, -7.829], [-3.046, 5.76, -7.067], [-6.06, 5.764, -7.044], [-0.008, 5.744, -7.031], [-4.552, 4.538, -6.969], [1.545, 4.56, -6.956], [-1.547, 4.558, -6.971], [-1.527, 7.16, -6.871], [-4.527, 7.142, -6.856], [1.498, 7.152, -6.862], [-3.034, 5.968, -5.034], [0.004, 0.165, -5.038], [-0.004, 5.964, -5.038], [-3.038, 8.578, -4.931], [0.0, 2.77, -4.931], [0.0, 8.578, -4.931], [-1.519, 7.369, -4.864], [-4.557, 7.369, -4.864], [-1.519, 1.561, -4.864], [-3.038, 4.38, -4.054], [-3.038, 10.188, -4.054], [0.0, 4.38, -4.054], [-1.519, 4.423, -3.02], [-4.557, 4.423, -3.02], [1.519, 4.423, -3.02], [-1.519, 7.234, -2.931], [-4.557, 7.234, -2.931], [1.519, 7.234, -2.931], [0.0, 7.276, -1.897], [-3.038, 7.276, -1.897], [0.0, 1.469, -1.897], [-1.519, 4.288, -1.087], [-1.519, 10.096, -1.087], [1.519, 4.288, -1.087], [0.0, 3.079, -1.02], [-3.038, 3.079, -1.02], [-3.038, 8.886, -1.02], [0.0, 5.69, -0.913], [-3.038, 5.69, -0.913], [-3.038, 11.498, -0.913], [-1.519, 4.504, 0.913], [-4.557, 4.504, 0.913], [1.519, 4.504, 0.913], [-1.519, 7.116, 1.02], [-4.557, 7.116, 1.02], [1.519, 7.116, 1.02], [0.0, 5.907, 1.087], [-3.038, 5.907, 1.087], [0.0, 0.099, 1.087], [-1.519, 2.918, 1.897], [-1.519, 8.726, 1.897], [1.519, 2.918, 1.897], [0.0, 2.961, 2.931], [-3.038, 2.961, 2.931], [-3.038, 8.769, 2.931], [0.0, 5.772, 3.02], [-3.038, 5.772, 3.02], [-3.038, 11.58, 3.02], [1.519, 5.814, 4.054], [-1.519, 5.814, 4.054], [-4.557, 5.814, 4.054], [0.0, 2.826, 4.864], [0.0, 8.634, 4.864], [-3.038, 8.634, 4.864], [-4.557, 7.424, 4.931], [-1.519, 1.616, 4.931], [-1.519, 7.424, 4.931], [1.499, 4.23, 5.041], [-1.5, 4.225, 5.037], [-1.52, 10.035, 5.032], [-3.054, 8.89, 6.834], [-2.997, 3.032, 6.875], [-3.031, 5.632, 6.902], [-0.03, 3.03, 6.912], [-3.054, 11.484, 7.007], [-4.544, 4.447, 7.011], [0.009, 5.647, 7.028], [1.517, 4.457, 7.027], [-1.516, 4.438, 7.056], [-3.001, 7.26, 7.75], [-0.082, 1.458, 7.91], [-0.064, 7.27, 7.932], [-4.541, 7.31, 8.808], [-1.594, 7.309, 8.831], [-4.468, 4.377, 8.928], [1.573, 4.34, 8.973], [1.462, 7.256, 9.079], [-1.504, 4.26, 9.066], [-2.941, 10.185, 9.943], [0.068, 4.244, 10.008], [-3.03, 4.473, 10.077], [-4.387, 7.247, 10.654], [0.026, 2.569, 10.981], [-0.341, 8.66, 11.011], [-2.87, 6.087, 11.034], [0.141, 5.71, 11.109], [-5.466, 5.728, 11.083], [-3.451, 8.883, 11.14], [1.167, 7.44, 11.19], [-2.679, 6.18, 12.514], [-3.392, 9.103, 12.617], [-1.778, 3.374, 12.991], [1.969, 6.304, 13.031], [-0.405, 5.508, 13.236], [-1.106, 8.415, 13.231], [0.329, 2.578, 13.288], [-5.011, 5.464, 13.265], [1.781, 4.618, 13.405], [-3.511, 7.506, 13.374], [-2.769, 4.664, 13.379], [1.02, 7.565, 13.586], [-4.595, 7.171, 14.897], [0.703, 4.266, 14.909], [-3.868, 4.271, 14.912], [-0.103, 7.162, 14.943], [-2.448, 6.316, 15.297], [-3.181, 9.227, 15.306], [-1.665, 3.433, 15.314], [2.112, 6.321, 15.306], [-0.234, 5.517, 15.63], [0.552, 2.623, 15.633], [-4.78, 5.536, 15.641], [-0.99, 8.448, 15.638], [-2.06, 8.072, 17.027], [-2.822, 10.975, 17.036], [-0.547, 2.26, 17.027], [-1.303, 5.165, 17.029], [0.871, 4.328, 17.369], [0.143, 7.256, 17.382], [-3.664, 4.339, 17.392], [-4.429, 7.247, 17.373], [-2.981, 9.334, 17.711], [2.342, 6.43, 17.742], [-1.46, 3.524, 17.731], [-2.222, 6.43, 17.703], [-4.04, 8.978, 19.106], [1.268, 6.068, 19.121], [-2.531, 3.162, 19.116], [-3.277, 6.081, 19.109], [-1.087, 5.243, 19.448], [-1.804, 8.192, 19.484], [-2.565, 11.082, 19.466], [-0.316, 2.35, 19.444], [1.111, 4.429, 19.809], [0.352, 7.335, 19.82], [-3.437, 4.44, 19.81], [-4.208, 7.344, 19.805]]}}, {"contact_face": "(10-11)", "contact_strains_percent": [5.7, -4.8], "area_angstrom2": 52.9, "formula": "B47Ga50O77Ta24", "electron_barrier_eV": 0.34, "hole_barrier_eV": 3.85, "interface_energy_J_per_m2": 1.42, "rough_electron_barriers_at_the_semiconductors_upper_and_lower_faces_from_the_field_in_its_middle_eV": [0.19, 0.49], "k_mesh": [4, 4, 1], "largest_force_eV_per_angstrom": 0.04, "relaxation_settled": true, "thickest_mixed_layer_angstrom": 0.0, "contact_atoms": 71, "contact_atoms_over_3.6_angstrom_from_the_semiconductors": 44, "structure_from_the_learned_potential": {"lattice_angstrom": [[3.038, 5.808, 0.0], [-6.077, 5.808, 0.0], [-0.496, 4.248, 38.842]], "species": ["B", "B", "B", "B", "Ta", "Ta", "Ta", "Ta", "B", "B", "B", "B", "B", "B", "B", "B", "Ta", "Ta", "Ta", "Ta", "B", "B", "B", "B", "O", "O", "O", "O", "Ga", "Ga", "O", "O", "O", "Ga", "Ga", "Ga", "Ga", "O", "O", "O", "O", "O", "O", "Ga", "Ga", "Ga", "Ga", "Ga", "Ga", "O", "O", "O", "O", "O", "O", "O", "O", "O", "O", "O", "O", "Ga", "Ga", "Ga", "Ga", "Ga", "Ga", "O", "O", "O", "O", "O", "O", "Ga", "Ga", "Ga", "Ga", "Ga", "Ga", "O", "O", "O", "O", "O", "O", "O", "O", "O", "O", "O", "O", "Ga", "Ga", "Ga", "Ga", "Ga", "Ga", "O", "O", "O", "O", "O", "O", "Ga", "Ga", "Ga", "Ga", "Ga", "Ga", "O", "O", "O", "O", "O", "O", "O", "O", "O", "O", "O", "O", "Ga", "Ga", "Ga", "Ga", "Ga", "Ga", "O", "O", "O", "O", "O", "O", "Ga", "Ga", "Ga", "Ga", "O", "Ga", "O", "O", "O", "O", "Ga", "O", "Ga", "O", "Ga", "O", "O", "O", "B", "B", "B", "Ta", "Ta", "Ta", "Ta", "B", "B", "B", "B", "B", "B", "B", "B", "Ta", "Ta", "Ta", "Ta", "B", "B", "B", "B", "B", "B", "B", "B", "Ta", "Ta", "Ta", "Ta", "B", "B", "B", "B", "B", "B", "B", "B", "Ta", "Ta", "Ta", "Ta", "B", "B", "B", "B"], "cartesian_positions_angstrom": [[2.527, 4.612, -15.892], [-1.26, 1.696, -15.889], [-2.772, 7.521, -15.888], [-2.016, 4.593, -15.878], [0.33, 5.424, -15.587], [1.123, 2.543, -15.599], [-4.195, 5.444, -15.575], [-0.416, 8.338, -15.549], [-1.08, 3.311, -15.197], [-1.849, 6.24, -15.193], [-2.607, 9.181, -15.195], [-0.347, 0.421, -15.173], [-5.372, 6.612, -13.765], [-0.012, 3.711, -13.697], [-1.578, 9.518, -13.732], [-0.737, 6.655, -13.706], [-2.928, 7.467, -13.548], [-2.124, 4.576, -13.468], [-1.476, 1.625, -13.453], [2.251, 4.48, -13.454], [0.196, 5.368, -13.27], [0.947, 2.42, -13.253], [-0.541, 8.316, -13.208], [-4.461, 5.34, -13.167], [-3.38, 5.768, -12.289], [-1.445, 1.604, -11.2], [1.704, 4.304, -11.152], [-1.513, 4.214, -11.138], [0.036, 2.937, -10.857], [-0.106, 8.704, -10.908], [-1.638, 7.427, -10.949], [-1.576, 9.967, -10.721], [-4.559, 7.542, -10.736], [-3.042, 8.744, -10.598], [1.558, 5.863, -10.105], [-1.528, 5.793, -10.075], [-4.538, 5.844, -9.971], [0.03, 5.827, -9.105], [-0.032, 0.1, -8.997], [-2.995, 5.822, -8.989], [-0.024, 2.995, -8.94], [0.03, 8.646, -8.969], [-3.064, 8.725, -8.742], [-1.529, 2.936, -7.866], [-1.466, 8.743, -7.844], [1.453, 2.936, -7.791], [-0.0, 5.768, -7.055], [-3.047, 11.546, -7.036], [-3.023, 5.756, -7.036], [-1.508, 4.544, -7.007], [-4.535, 4.553, -7.012], [1.491, 4.559, -6.971], [1.514, 7.162, -6.906], [-1.487, 7.146, -6.904], [-4.586, 7.14, -6.889], [-3.034, 5.966, -5.069], [-0.002, 0.15, -5.066], [-0.001, 5.966, -5.061], [-3.038, 8.578, -4.931], [0.0, 2.77, -4.931], [0.0, 8.578, -4.931], [-1.519, 7.369, -4.864], [-4.557, 7.369, -4.864], [-1.519, 1.561, -4.864], [-3.038, 4.38, -4.054], [-3.038, 10.188, -4.054], [0.0, 4.38, -4.054], [-1.519, 4.423, -3.02], [-4.557, 4.423, -3.02], [1.519, 4.423, -3.02], [-1.519, 7.234, -2.931], [-4.557, 7.234, -2.931], [1.519, 7.234, -2.931], [0.0, 7.276, -1.897], [-3.038, 7.276, -1.897], [0.0, 1.469, -1.897], [-1.519, 4.288, -1.087], [-1.519, 10.096, -1.087], [1.519, 4.288, -1.087], [0.0, 3.079, -1.02], [-3.038, 3.079, -1.02], [-3.038, 8.886, -1.02], [0.0, 5.69, -0.913], [-3.038, 5.69, -0.913], [-3.038, 11.498, -0.913], [-1.519, 4.504, 0.913], [-4.557, 4.504, 0.913], [1.519, 4.504, 0.913], [-1.519, 7.116, 1.02], [-4.557, 7.116, 1.02], [1.519, 7.116, 1.02], [0.0, 5.907, 1.087], [-3.038, 5.907, 1.087], [0.0, 0.099, 1.087], [-1.519, 2.918, 1.897], [-1.519, 8.726, 1.897], [1.519, 2.918, 1.897], [0.0, 2.961, 2.931], [-3.038, 2.961, 2.931], [-3.038, 8.769, 2.931], [0.0, 5.772, 3.02], [-3.038, 5.772, 3.02], [-3.038, 11.58, 3.02], [1.519, 5.814, 4.054], [-1.519, 5.814, 4.054], [-4.557, 5.814, 4.054], [0.0, 2.826, 4.864], [0.0, 8.634, 4.864], [-3.038, 8.634, 4.864], [-4.557, 7.424, 4.931], [-1.519, 1.616, 4.931], [-1.519, 7.424, 4.931], [1.509, 4.236, 5.068], [-1.518, 4.237, 5.065], [-1.511, 10.043, 5.065], [-3.022, 8.858, 6.88], [-0.016, 3.052, 6.894], [-3.038, 3.032, 6.909], [-3.049, 11.466, 6.979], [-3.029, 5.646, 7.008], [-0.001, 5.657, 7.081], [1.522, 4.45, 7.033], [-1.523, 4.443, 7.031], [-4.56, 4.451, 7.04], [-0.042, 1.456, 7.832], [-2.991, 7.273, 7.832], [-0.008, 7.286, 7.93], [-4.558, 7.317, 8.806], [-1.532, 7.279, 8.98], [-1.509, 1.515, 8.985], [1.562, 4.337, 8.995], [-1.53, 10.115, 9.004], [-1.543, 4.286, 9.006], [0.009, 4.433, 9.917], [-3.055, 4.371, 10.017], [-3.022, 10.088, 10.071], [-4.503, 7.187, 10.656], [-6.001, 5.968, 10.914], [1.551, 7.051, 10.906], [0.0, 5.948, 10.972], [-3.092, 5.935, 10.983], [0.127, 2.838, 10.997], [-3.107, 8.5, 11.032], [-1.602, 7.17, 10.969], [-0.097, 8.622, 11.079], [-0.031, 3.284, 12.769], [-1.423, 1.76, 12.897], [-2.986, 2.917, 12.942], [-1.539, 4.376, 13.011], [-1.442, 7.31, 13.012], [-5.419, 6.125, 13.728], [0.978, 3.673, 14.525], [-4.373, 6.557, 14.626], [-3.698, 3.683, 14.747], [-2.047, 7.358, 14.818], [-0.662, 1.46, 14.964], [-1.339, 4.406, 15.024], [-2.834, 10.266, 15.033], [-4.191, 8.196, 15.185], [1.013, 5.244, 15.25], [-3.447, 5.319, 15.283], [0.33, 8.282, 15.406], [-3.181, 8.529, 16.66], [2.121, 5.644, 16.666], [-2.388, 5.692, 16.674], [-1.633, 2.794, 16.734], [-0.037, 6.504, 16.931], [0.711, 3.573, 17.003], [-4.623, 6.481, 17.052], [-0.813, 9.398, 17.067], [-2.239, 7.299, 17.367], [-0.733, 1.49, 17.37], [-3.017, 10.186, 17.373], [-1.479, 4.423, 17.417], [0.343, 1.895, 18.768], [-4.976, 4.795, 18.777], [-1.17, 7.693, 18.748], [-0.403, 4.808, 18.757], [-2.627, 5.607, 19.134], [-1.857, 2.707, 19.125], [1.952, 5.62, 19.096], [-3.366, 8.52, 19.109], [-4.824, 6.432, 19.476], [-1.028, 9.326, 19.48], [-0.259, 6.428, 19.44], [0.497, 3.524, 19.461], [-3.758, 6.825, 20.853], [-3.0, 3.918, 20.847], [0.799, 6.817, 20.832], [1.56, 3.914, 20.841], [-0.654, 4.724, 21.205], [0.099, 1.818, 21.212], [-2.181, 10.528, 21.208], [-1.407, 7.629, 21.201], [-2.843, 5.553, 21.559], [-2.083, 2.649, 21.545], [1.712, 5.55, 21.542], [-3.602, 8.45, 21.552]]}, "structure_relaxed_in_r2scan": {"lattice_angstrom": [[3.038, 5.808, 0.0], [-6.077, 5.808, 0.0], [-0.526, 4.122, 38.823]], "species": ["B", "B", "B", "B", "Ta", "Ta", "Ta", "Ta", "B", "B", "B", "B", "B", "B", "B", "B", "Ta", "Ta", "Ta", "Ta", "B", "B", "B", "B", "O", "O", "O", "O", "Ga", "Ga", "O", "O", "O", "Ga", "Ga", "Ga", "Ga", "O", "O", "O", "O", "O", "O", "Ga", "Ga", "Ga", "Ga", "Ga", "Ga", "O", "O", "O", "O", "O", "O", "O", "O", "O", "O", "O", "O", "Ga", "Ga", "Ga", "Ga", "Ga", "Ga", "O", "O", "O", "O", "O", "O", "Ga", "Ga", "Ga", "Ga", "Ga", "Ga", "O", "O", "O", "O", "O", "O", "O", "O", "O", "O", "O", "O", "Ga", "Ga", "Ga", "Ga", "Ga", "Ga", "O", "O", "O", "O", "O", "O", "Ga", "Ga", "Ga", "Ga", "Ga", "Ga", "O", "O", "O", "O", "O", "O", "O", "O", "O", "O", "O", "O", "Ga", "Ga", "Ga", "Ga", "Ga", "Ga", "O", "O", "O", "O", "O", "O", "Ga", "Ga", "Ga", "Ga", "O", "Ga", "O", "O", "O", "O", "Ga", "O", "Ga", "O", "Ga", "O", "O", "O", "B", "B", "B", "Ta", "Ta", "Ta", "Ta", "B", "B", "B", "B", "B", "B", "B", "B", "Ta", "Ta", "Ta", "Ta", "B", "B", "B", "B", "B", "B", "B", "B", "Ta", "Ta", "Ta", "Ta", "B", "B", "B", "B", "B", "B", "B", "B", "Ta", "Ta", "Ta", "Ta", "B", "B", "B", "B"], "cartesian_positions_angstrom": [[2.533, 4.64, -15.892], [-1.253, 1.73, -15.89], [-2.768, 7.554, -15.897], [-2.017, 4.635, -15.875], [0.341, 5.442, -15.591], [1.089, 2.511, -15.565], [-4.196, 5.454, -15.56], [-0.409, 8.361, -15.554], [-1.066, 3.358, -15.225], [-1.813, 6.296, -15.207], [-2.594, 9.21, -15.207], [-0.341, 0.45, -15.179], [-5.387, 6.62, -13.742], [-0.024, 3.731, -13.671], [-1.594, 9.521, -13.712], [-0.751, 6.67, -13.675], [-2.95, 7.458, -13.575], [-2.114, 4.616, -13.477], [-1.449, 1.674, -13.507], [2.284, 4.512, -13.481], [0.2, 5.392, -13.27], [0.921, 2.429, -13.206], [-0.542, 8.333, -13.192], [-4.481, 5.347, -13.131], [-3.382, 5.77, -12.282], [-1.464, 1.623, -11.145], [1.691, 4.289, -11.091], [-1.518, 4.212, -11.098], [0.039, 2.935, -10.849], [-0.104, 8.701, -10.909], [-1.635, 7.435, -10.863], [-1.582, 9.962, -10.678], [-4.555, 7.541, -10.675], [-3.043, 8.736, -10.561], [1.552, 5.87, -10.092], [-1.532, 5.785, -10.055], [-4.541, 5.84, -9.958], [0.026, 5.827, -9.062], [-0.036, 0.093, -8.963], [-3.001, 5.809, -8.95], [-0.02, 2.996, -8.902], [0.03, 8.654, -8.925], [-3.062, 8.737, -8.699], [-1.526, 2.942, -7.856], [-1.462, 8.749, -7.833], [1.451, 2.94, -7.778], [0.0, 5.766, -7.062], [-3.047, 11.542, -7.034], [-3.023, 5.751, -7.029], [-1.507, 4.541, -6.957], [-4.536, 4.548, -6.955], [1.49, 4.557, -6.923], [1.515, 7.162, -6.873], [-1.489, 7.146, -6.871], [-4.584, 7.14, -6.856], [-3.034, 5.973, -5.035], [-0.003, 0.158, -5.033], [-0.002, 5.974, -5.028], [-3.038, 8.578, -4.931], [0.0, 2.77, -4.931], [0.0, 8.578, -4.931], [-1.519, 7.369, -4.864], [-4.557, 7.369, -4.864], [-1.519, 1.561, -4.864], [-3.038, 4.38, -4.054], [-3.038, 10.188, -4.054], [0.0, 4.38, -4.054], [-1.519, 4.423, -3.02], [-4.557, 4.423, -3.02], [1.519, 4.423, -3.02], [-1.519, 7.234, -2.931], [-4.557, 7.234, -2.931], [1.519, 7.234, -2.931], [0.0, 7.276, -1.897], [-3.038, 7.276, -1.897], [0.0, 1.469, -1.897], [-1.519, 4.288, -1.087], [-1.519, 10.096, -1.087], [1.519, 4.288, -1.087], [0.0, 3.079, -1.02], [-3.038, 3.079, -1.02], [-3.038, 8.886, -1.02], [0.0, 5.69, -0.913], [-3.038, 5.69, -0.913], [-3.038, 11.498, -0.913], [-1.519, 4.504, 0.913], [-4.557, 4.504, 0.913], [1.519, 4.504, 0.913], [-1.519, 7.116, 1.02], [-4.557, 7.116, 1.02], [1.519, 7.116, 1.02], [0.0, 5.907, 1.087], [-3.038, 5.907, 1.087], [0.0, 0.099, 1.087], [-1.519, 2.918, 1.897], [-1.519, 8.726, 1.897], [1.519, 2.918, 1.897], [0.0, 2.961, 2.931], [-3.038, 2.961, 2.931], [-3.038, 8.769, 2.931], [0.0, 5.772, 3.02], [-3.038, 5.772, 3.02], [-3.038, 11.58, 3.02], [1.519, 5.814, 4.054], [-1.519, 5.814, 4.054], [-4.557, 5.814, 4.054], [0.0, 2.826, 4.864], [0.0, 8.634, 4.864], [-3.038, 8.634, 4.864], [-4.557, 7.424, 4.931], [-1.519, 1.616, 4.931], [-1.519, 7.424, 4.931], [1.511, 4.229, 5.042], [-1.517, 4.229, 5.039], [-1.511, 10.036, 5.038], [-3.021, 8.861, 6.855], [-0.015, 3.054, 6.868], [-3.035, 3.034, 6.883], [-3.044, 11.471, 6.94], [-3.026, 5.653, 6.959], [0.003, 5.667, 7.03], [1.525, 4.455, 7.029], [-1.52, 4.447, 7.031], [-4.554, 4.454, 7.038], [-0.045, 1.453, 7.829], [-2.986, 7.27, 7.827], [-0.007, 7.282, 7.934], [-4.556, 7.31, 8.775], [-1.532, 7.282, 8.952], [-1.507, 1.514, 8.96], [1.561, 4.34, 8.959], [-1.52, 10.124, 8.971], [-1.539, 4.304, 8.979], [0.015, 4.428, 9.91], [-3.051, 4.366, 10.013], [-3.019, 10.099, 10.046], [-4.51, 7.205, 10.638], [-6.005, 5.974, 10.859], [1.55, 7.072, 10.929], [0.003, 5.959, 10.923], [-3.099, 5.952, 10.934], [0.132, 2.827, 10.944], [-3.101, 8.508, 10.977], [-1.597, 7.173, 11.011], [-0.085, 8.618, 11.041], [-0.052, 3.323, 12.749], [-1.411, 1.771, 12.836], [-2.966, 2.962, 12.942], [-1.559, 4.381, 12.966], [-1.437, 7.347, 12.974], [-5.416, 6.176, 13.7], [0.958, 3.714, 14.497], [-4.348, 6.602, 14.561], [-3.707, 3.741, 14.724], [-2.083, 7.389, 14.793], [-0.647, 1.475, 14.945], [-1.342, 4.426, 15.054], [-2.845, 10.313, 15.009], [-4.196, 8.237, 15.16], [1.003, 5.284, 15.202], [-3.428, 5.372, 15.221], [0.333, 8.318, 15.349], [-3.186, 8.554, 16.644], [2.106, 5.659, 16.638], [-2.391, 5.708, 16.648], [-1.637, 2.82, 16.719], [-0.025, 6.583, 16.805], [0.698, 3.627, 16.973], [-4.601, 6.531, 17.013], [-0.796, 9.455, 17.032], [-2.234, 7.319, 17.332], [-0.737, 1.5, 17.344], [-3.024, 10.199, 17.336], [-1.494, 4.444, 17.406], [0.332, 1.872, 18.738], [-4.993, 4.778, 18.746], [-1.186, 7.671, 18.717], [-0.422, 4.777, 18.747], [-2.661, 5.561, 19.133], [-1.9, 2.653, 19.11], [1.914, 5.586, 19.075], [-3.388, 8.499, 19.079], [-4.828, 6.423, 19.435], [-1.04, 9.304, 19.454], [-0.276, 6.407, 19.414], [0.485, 3.501, 19.436], [-3.755, 6.782, 20.832], [-3.015, 3.851, 20.84], [0.777, 6.751, 20.824], [1.546, 3.857, 20.83], [-0.691, 4.635, 21.179], [0.112, 1.784, 21.164], [-2.165, 10.519, 21.139], [-1.432, 7.57, 21.182], [-2.85, 5.5, 21.53], [-2.089, 2.576, 21.53], [1.701, 5.489, 21.519], [-3.602, 8.41, 21.526]]}}], "notes_on_the_results": {"notes": ["in cell 3 one or more of the contact's atoms have at least four O neighbours, as in their oxide, which the mixed layer's thickness can miss; the barrier is that of this reacted interface", "at electron barriers under 0.31 eV the Fermi level is inside r²SCAN's own conduction band, whose electrons may hold the barrier up", "the search could add or remove atoms at the chemical potentials given, as if from a reservoir, and the interface energy includes what that gained; had the two crystals been their only source, with pure elements left over, the same cells would give 2.21 J/m², or less if those elements reacted in turn", "the valence edge is the highest level on the k-mesh, without spin–orbit coupling, so the gap and the hole barrier may be a little over this method's converged values"]}, "run_times": ["structure search with the learned potential PET-MAD, 4 runs (132 to 274 atoms): 789 to 1,200 s each on 16 vCPUs (AMD EPYC, Intel Xeon).", "r²SCAN relaxation, 4 runs (132 to 274 atoms): 260 to 350 s each on 16 vCPUs (AMD EPYC, Intel Xeon).", "r²SCAN single point (274 atoms): 420 s on 60 vCPUs (AMD EPYC).", "r²SCAN single point, 3 runs (132 to 198 atoms): 227 to 243 s each on 16 vCPUs (AMD EPYC, Intel Xeon)."]}